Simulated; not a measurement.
{"formula": "Tl2PbGeBr6", "space_group": "P2_1/c", "property": "relaxed structure and formation energy", "method": {"name": "r²SCAN+rVV10", "program": "dft"}, "notes": ["A learned potential took the relaxation's first steps, and DFT finished it. No distortion of lower symmetry was looked for, except any that an order of spins or orbitals brings, so the crystal may be unstable against one.", "The values with spin–orbit coupling rest on a further run, with no atom moved. All the others leave it out. In our tests on four compounds of Pb, formation energies lay 0.12 eV per atom below measured enthalpies on average without the coupling, and 0.03 below with it.", "The hull is built from a list of measured and predicted phases of these elements, in the same method. Most of those were relaxed by a learned potential and then loosely by DFT, which in a few left the potential's cell as it was.", "Without spin–orbit coupling, which lowers free atoms of Tl, Pb, Bi and Po, the cohesive energy is too high.", "A label such as Br1 counts that element's sites, in the structure's order.", "Our list of phases has no other structure of this formula, so none was compared.", "Without spin–orbit coupling, the gap in r²SCAN+rVV10 of a compound of Pb, Bi or Po can be far wider than the real one, as it is in PbTe and Bi₂Te₃.", "With spin–orbit coupling a gap in r²SCAN+rVV10 is usually too narrow, so it needn't be nearer the real one than the gap without."], "structure": {"cell": {"a": 7.219, "b": 8.191, "c": 13.165, "beta": 123.28}, "sites": [["Tl", "4e", 0.2986, 0.0978, 0.7525], ["Pb", "2a", 0, 0, 0], ["Ge", "2d", 0.5, 0, 0.5], ["Br", "4e", 0.1438, 0.0252, 0.26], ["Br", "4e", 0.2275, 0.6746, 0.051], ["Br", "4e", 0.3953, 0.197, 0.0535]], "relaxed_in": "r²SCAN+rVV10", "before_relaxation": {"source": "a calculated one from the Alexandria database", "space_group": "P2_1/c", "cell": {"a": 7.676, "b": 8.187, "c": 13.534, "beta": 124.24}, "sites": [["Tl", "4e", 0.2825, 0.0798, 0.7525], ["Pb", "2a", 0, 0, 0], ["Ge", "2d", 0.5, 0, 0.5], ["Br", "4e", 0.1504, 0.0289, 0.2604], ["Br", "4e", 0.2532, 0.6874, 0.0529], ["Br", "4e", 0.3743, 0.2069, 0.0547]]}}, "values": {"formation_energy_eV_per_atom": -0.861, "energy_above_hull_meV_per_atom": 31, "cohesive_energy_eV_per_atom": 2.94, "band_gap_eV": 1.95, "gap_is_direct": true, "least_direct_gap_eV": 1.95, "density_g_per_cm3": 5.96, "volume_Å3_per_atom": 32.54, "magnetic_order": "none", "formation_energy_with_spin_orbit_eV_per_atom": -0.797, "band_gap_with_spin_orbit_eV": 1.41, "least_direct_gap_with_spin_orbit_eV": 1.41, "dimensions_of_bonding": 3, "is_polar": false, "nearest_neighbours_Å": {"Ge–Br": 2.78, "Pb–Br": 2.99, "Tl–Br": 3.27}, "neighbours": {"Tl": "8 Br at 3.27 to 3.76 Å [1 more Br at 4.24 Å]", "Pb": "6 Br (2 at 2.99 and 4 at 3.01 Å) [PbBr₆ octahedron, angles 85 to 95°]", "Ge": "6 Br (2 at 2.78 and 4 at 2.80 Å) [GeBr₆ octahedron, angles 86 to 94°]", "Br1": "1 Ge at 2.78 Å, 1 Pb at 2.99 Å and 2 Tl at 3.27 and 3.30 Å", "Br2": "1 Ge at 2.80 Å, 1 Pb at 3.01 Å and 3 Tl (1 at 3.28, 1 at 3.49 and 1 at 3.76 Å)", "Br3": "1 Ge at 2.80 Å, 1 Pb at 3.01 Å and 3 Tl (1 at 3.32, 1 at 3.49 and 1 at 3.72 Å)"}, "lowest_mixture_of_other_formulas": [{"formula": "TlGeBr3", "space_group": "P2_12_12_1", "share_of_atoms": 0.5, "formation_energy_eV_per_atom": -0.75, "structure_is_by_analogy": true}, {"formula": "TlPb2Br5", "space_group": "P2_1/c", "share_of_atoms": 0.32, "formation_energy_eV_per_atom": -1.051, "structure_is_from": "the Materials Project"}, {"formula": "Tl3PbBr5", "space_group": "P2_12_12_1", "share_of_atoms": 0.18, "formation_energy_eV_per_atom": -1.0, "structure_is_from": "the Materials Project"}], "energy_above_that_mixture_meV_per_atom": 31}, "notes_on_the_results": {"notes": ["Through its 8 Br, Tl shares faces with 1 Pb and 1 Ge, edges with 4 Tl, 2 Pb and 2 Ge, and corners with 6 Tl, 1 Pb and 1 Ge. Through its 6 Br, Pb shares faces with 2 Tl, edges with 4 Tl, and corners with 2 Tl and 6 Ge. Through its 6 Br, Ge shares faces with 2 Tl, edges with 4 Tl, and corners with 2 Tl and 6 Pb.", "The formation energy is relative to hcp Tl, fcc Pb, diamond Ge and solid Br₂.", "No moments survive from a start with parallel spins.", "The band gap is direct, at Γ."], "on_the_method": {"known_error": "On compounds with a large volume per atom in our tests, it missed measured formation enthalpies by 0.06 eV per atom and volumes by 1.7% on average. Its competing phases and elements may have used any of our builds. Put on one zero, their energies agreed within 0.13 meV per atom in nine of ten, but about one magnetic run in fifty ended in another state."}}, "run_times": {"relaxation_and_ground_state": ["The learned potential PET-MAD, first guess at the structure, which DFT may not use (20 atoms): 16 s on 4 vCPUs (AMD EPYC).", "r²SCAN+rVV10 single point (20 atoms, 18 k-points, spin-polarised): 17 s on 16 vCPUs (Intel Xeon).", "r²SCAN+rVV10 single point (20 atoms, 12 k-points): 18 s on 4 vCPUs (Intel Xeon).", "r²SCAN+rVV10 relaxation, 2 runs (20 atoms): 8 s (60 k-points, 4 steps) and 24 s (18 k-points, 7 steps) on 16 vCPUs.", "r²SCAN+rVV10 single point with band energies, 2 runs (20 atoms, 18 k-points): 4 s (bands at 11 k-points) and 9 s (bands at 68 k-points) on 16 vCPUs (AMD EPYC).", "r²SCAN+rVV10+SOC single point with band energies, 2 runs (20 atoms, 12 k-points): 29 s (bands at 12 k-points) and 32 s (with a search for the band edges over many further k-points) on 16 vCPUs (Intel Xeon).", "Together these used 35 vCPU-minutes."]}}